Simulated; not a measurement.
{"film": "amorphous InGaZnO₄ of low density (5.24 g/cm³)", "defect": "an added O₂ molecule", "series": "O₂ molecules in amorphous InGaZnO₄ of low density (5.24 g/cm³), from site to site", "method": "Plane-wave PAW DFT in our DFT code, at the one k-point (¼, ¼, ¼) and at the film's own fixed lattice. r²SCAN found the structures, with the middle of a smooth cutoff at 330 eV in the searches and then at 540 eV. HSE06, DD-PBE0 and HISS are single points at those structures, at 510 eV. DD-PBE0 has 1/ε∞ = 0.307 of exact exchange, by the film's calculated ε∞, and HISS is a double range-separated hybrid. An even number of electrons was relaxed without spin, and then tested for a lower magnetic state in r²SCAN, but not in the hybrids. \"HSE06, relaxed\" is no single point, but has each structure converged again in HSE06. At each charge DFT relaxed starting structures about the site. Where a first round of those gave a form of the wanted sort, with an even number of electrons, a learned potential proposed more. The lowest form of that sort was taken, which needn't be the lowest in the cell. Where hops were searched, it then settled, step by step, into any lower minimum that it reaches with its charge kept, either over less than 0.2 eV or, if that minimum is no hop away, by a way no higher than its lowest hop. The film wasn't annealed about it. The two added O stay bonded: as a molecule at 0, a superoxide at −1 and a peroxide at −2. Unlike other even forms, the molecule was relaxed with spin, as a triplet, and has to keep at least 1.4 of its spin of 2 on its own atoms. Two separate added O may lie lower, and so may the charge −4, as two oxide ions. The first starts lay within about 3.5 Å of the chosen O, and were followed wherever they relaxed to. No dispersion correction was added, which would lower a molecule's energy in the film. Its turning and rattling are treated as harmonic vibrations, which is crude in a wide void. A formation energy has the Fermi level at the same method's conduction edge, counts O from ½O₂ at rest, and has Kumagai and Oba's correction for a charge's images. A level (q/q′) is the Fermi level at which those charges' lowest forms tie. Unless they say otherwise, levels are counted from the same method's conduction edge in the perfect cell, with its atoms at rest, so a positive one is in the band. The valence edge is that cell's highest filled level, and a level under it means that the holes would rather be in the band. Two charges' forms may lie at different places, and what is calculated from both then includes the energy of that move. The edges are from a 2×2×2 mesh through Γ. Electrons that spread over more than a quarter of the atoms are the band's, and give no value. Atoms' charges and spins, lengths and harmonic wavenumbers are r²SCAN's, the last with all but the defect's own atoms held. A free energy adds the ideal gases, those atoms' modes and an O₂'s spin states, less the chosen O's three modes for each O of the film that those atoms include or replace, and no other change in the film's vibrations or edges. To see whether the glass itself had relaxed, each of r²SCAN's forms was undone and relaxed, which can miss a gain. A form one hop away wasn't, and may include one. It's the end of a hop that was recorded, and others may end lower. In, Ga and Zn count as bonded to O, F or N within 2.65, 2.35 and 2.5 Å, and to Cl within 0.35 more. Two anions are bonded within 2.1 Å, or 2.3 with Cl. A metal's count of O leaves out an added O₂. Its bond to O is broken or made if it passes that length by 0.15 Å on both sides. Coordinates are in Å from the middle of the defect's anions, or from the O that has most of a lone hole, as are a form's distances to the chosen site and to other forms. The film's change leaves out any atom that is added or taken out, with its bonds.", "film's_making": "The film is modelled by 8 cubic, periodic and stoichiometric cells of 168 atoms, with no surface and no hydrogen of their own. A learned potential cooled each from a melt, at 10 K/ps from 1,900 to 700 K, in a swollen box that it then released, which left it less dense, with wider voids. r²SCAN relaxed the cells to zero pressure, though a cube keeps a shear stress of about 1 GPa, and aged them: it put a vacancy (neutral, and +2) or a proton at each O, or a hydride beside each metal atom, relaxed, undid that and relaxed again, and kept any form that was over 0.04 eV lower with no O–O or metal–metal bond. A wider search can still find lower ones. A sputtered or ALD film isn't made so, and its structure may differ.", "known_errors": "At 30 sites of ten such defects in three compositions, r²SCAN's search was repeated with up to twice the starts and other random shakes. Of their 55 forms, 51 kept their energy within 0.05 eV. The other four differed by 0.3 to 0.5 eV (20 to 35% of r²SCAN's mean gap), two each way, so a search can miss a lower form. In cells four times as large, relaxed again in r²SCAN at the lower cutoff and with no new search, 55 formation energies moved by 0.13 eV, and 39 levels by 0.12 (root mean squares; both about 9% of that gap). Those of charged added O, of two holes and of two trapped electrons moved by up to 0.5. At the same structures, 16 r²SCAN levels differed in VASP by 0.04 eV, and 47 formation energies by 0.08 (root mean squares; 3 and 6% of that gap). From each method's conduction edge, 27 two-electron levels of added O, and of N, F or Cl in an O's place, lay on average 0.60 eV higher in r²SCAN than in the RPA with G₀W₀'s edge, and 0.42 higher in HSE06 (20 and 14% of G₀W₀'s gap). DD-PBE0's and HISS's differed from the RPA's by 2 and 4% of it (root mean squares).", "lab_check": "No energy or level of this defect in an amorphous film was compared with a measurement, so those and their trends with composition are unchecked. We found no sound measured energy of a peroxide of In, Ga or Zn. In crystals, the enthalpies of making Li₂O₂, SrO₂ and BaO₂ from their metals' oxides and O₂ were compared with measured ones, at 298 K and with r²SCAN's harmonic modes. HSE06's were too high by 0.29 eV for each added O (a root mean square; 49% of their size), which misses our bar of 0.2 eV, DD-PBE0's by 49%, HISS's by 41% and r²SCAN's by 27%. HSE06's changes between metals were off by 17% of the measured changes, within our bar of 50%. HSE06's gap of amorphous InGaZnO₄ is 21% under measured ones, and DD-PBE0's and HISS's are 8 to 9% over.", "cell": {"atoms": "In24 Ga24 Zn24 O96", "side_Å": 13.43, "film's_density_g/cm³": 5.24}, "site": "cell 7, site 167, an O that was chosen beside its cell's widest void", "cell's_gap_eV": {"r²SCAN": 1.35, "HSE06": 2.48, "DD-PBE0": 3.72, "HISS": 3.36, "HSE06, relaxed": 2.5}, "calculated_static_permittivity_in_the_correction": 10.0, "charges": [{"charge": "0", "starting_structures": "28", "it_is": "a triplet O₂ molecule", "bonds": ["O–O at 1.205 Å"], "its_anions": [{"atom": "O", "its_metals_(and_how_many_O_each_has)": "none", "Bader_charge_e": 0.0, "spin": 0.99}, {"atom": "O", "its_metals_(and_how_many_O_each_has)": "none", "Bader_charge_e": -0.01, "spin": 0.98}], "from_the_chosen_site_Å": 3.7, "film's_change": {"furthest_move": "In by 0.01 Å"}, "atoms_within_3.5_Å_xyz": "O -0.32 -0.12 0.49; O 0.32 0.12 -0.49; O -0.62 -2.94 -1.66", "its_own_atoms'_wavenumbers_cm⁻¹": [1618, 67, 46, 36, 21, 18], "formation_energy_eV": {"r²SCAN": -0.14, "HSE06": -0.02, "DD-PBE0": -0.02, "HISS": -0.03, "HSE06, relaxed": -0.02}, "to_add_for_a_free_energy_eV": {"against": "0.2 bar of O₂", "100 °C": 0.39, "250 °C": 0.53}}, {"charge": "−1", "starting_structures": "14, of which 6 shared their charge with a band, or had another spin on the molecule", "it_is": "a superoxide ion", "bonds": ["O–O at 1.323 Å"], "its_anions": [{"atom": "O", "its_metals_(and_how_many_O_each_has)": "Zn at 2.02 Å (3 O)", "Bader_charge_e": -0.32, "spin": 0.51}, {"atom": "O", "its_metals_(and_how_many_O_each_has)": "Zn at 2.04 Å (3 O), In at 2.45 Å (6 O)", "Bader_charge_e": -0.44, "spin": 0.42}], "from_the_chosen_site_Å": 4.63, "film's_change": {"furthest_move": "Zn by 1.20 Å", "move_over_0.5_Å": "2 Zn and 1 O", "bonds_broken": "2 Zn–O", "bonds_made": "1 In–O and 1 Zn–O"}, "atoms_within_3.5_Å_xyz": "O -0.45 -0.45 -0.18; O 0.45 0.45 0.18; Zn -1.43 0.42 -1.72; Zn 0.63 0.84 2.17; O -0.92 2.26 -1.27; In 1.44 2.06 -1.37; O 1.97 0.11 -2.13; O -0.85 0.01 2.96; O 2.53 2.05 0.49; O 2.28 -0.11 2.41; In -1.36 3.05 0.64; O -2.67 1.76 1.36", "its_own_atoms'_wavenumbers_cm⁻¹": [1193, 454, 346, 226, 184, 137], "highest_filled_Kohn–Sham_level,_where_it's_over_the_valence_edge_and_lies_at_the_defect,_from_the_conduction_edge_eV": {"r²SCAN": -0.94}, "formation_energy_eV": {"r²SCAN": -0.37, "HSE06": -0.32, "DD-PBE0": -0.9, "HISS": -0.92}, "of_which_the_images'_correction_in_r²SCAN_eV": 0.09, "to_add_for_a_free_energy_eV": {"against": "0.2 bar of O₂", "100 °C": 0.71}}, {"charge": "−2", "starting_structures": "40", "it_is": "a peroxide ion", "bonds": ["O–O at 1.480 Å"], "its_anions": [{"atom": "O", "its_metals_(and_how_many_O_each_has)": "Zn at 1.90 Å (3 O)", "Bader_charge_e": -0.62}, {"atom": "O", "its_metals_(and_how_many_O_each_has)": "Zn at 1.96 Å (3 O), In at 2.18 Å (5 O), In at 2.33 Å (4 O)", "Bader_charge_e": -0.78}], "from_the_chosen_site_Å": 5.0, "film's_change": {"furthest_move": "Zn by 1.19 Å", "move_over_0.5_Å": "2 Zn and 3 O", "bonds_broken": "1 In–O and 2 Zn–O", "bonds_made": "1 In–O and 1 Zn–O"}, "atoms_within_3.5_Å_xyz": "O -0.32 -0.63 -0.23; O 0.32 0.63 0.23; Zn -1.45 -0.03 -1.64; Zn 0.66 0.31 2.13; In 1.67 1.51 -1.24; In -1.17 2.38 0.61; O -1.51 1.90 -1.36; O 2.09 -0.41 -2.06; O -0.78 -0.48 3.03; O 0.39 2.34 2.25; O -2.65 1.36 1.48; O 2.84 1.66 0.55; O 2.31 -0.61 2.43", "its_own_atoms'_wavenumbers_cm⁻¹": [886, 518, 472, 352, 226, 152], "highest_filled_Kohn–Sham_level,_where_it's_over_the_valence_edge_and_lies_at_the_defect,_from_the_conduction_edge_eV": {"r²SCAN": -0.05, "HSE06": -1.23, "DD-PBE0": -2.52, "HISS": -2.23, "HSE06, relaxed": -1.21}, "formation_energy_eV": {"r²SCAN": -0.19, "HSE06": -0.34, "DD-PBE0": -1.45, "HISS": -1.38, "HSE06, relaxed": -0.44}, "of_which_the_images'_correction_in_r²SCAN_eV": 0.5, "to_add_for_a_free_energy_eV": {"against": "0.2 bar of O₂", "100 °C": 0.75}}], "between_the_charges'_forms_in_r²SCAN_Å": {"0 and −1": 2.9, "0 and −2": 3.4, "−1 and −2": 0.5}, "levels_from_the_conduction_edge_eV": {"(0/−2)": {"r²SCAN": -0.02, "HSE06": -0.16, "DD-PBE0": -0.72, "HISS": -0.68, "HSE06, relaxed": -0.21}, "(0/−1)": {"r²SCAN": -0.23, "HSE06": -0.3, "DD-PBE0": -0.88, "HISS": -0.89}, "(−1/−2)": {"r²SCAN": 0.18, "HSE06": -0.02, "DD-PBE0": -0.55, "HISS": -0.46}}, "correlation_energy_U,_the_second_electron's_level_less_the_first's_eV": {"r²SCAN": 0.4, "HSE06": 0.28, "DD-PBE0": 0.33, "HISS": 0.42}, "stablest_of_these_charges_at_the_conduction_edge,_before_any_hop": {"r²SCAN": "−1", "HSE06": "−2", "DD-PBE0": "−2", "HISS": "−2", "HSE06, relaxed": "−2"}, "those_methods_agree_on_it": false, "notes": ["At charge −1, relaxing in HSE06 led to another structure, with a move of 0.6 Å, so that has no value.", "At charge −1, the film doesn't go back once the defect is undone, but in r²SCAN stays 0.14 eV over where it began.", "At charge −2, in r²SCAN, the highest filled level lies over the conduction edge or within 0.3 eV of it, so in a larger cell the band may take its electrons.", "At charge −2, the film doesn't go back once the defect is undone, but in r²SCAN stays 0.14 eV over where it began."], "note_on_the_runs": "A run of rough relaxations has up to four, with the time of all and the steps of the longest.", "run_times": ["rough r²SCAN relaxations of a search, in our DFT code, 8 runs (168 to 170 atoms): 51 to 3,109 s each on 8 vCPUs (AMD EPYC, Intel Xeon).", "rough r²SCAN relaxations of a search, in our DFT code, 29 runs (168 to 170 atoms): 97 to 2,680 s each on 4 vCPUs (AMD EPYC, Intel Xeon).", "relaxations with a learned potential, and not DFT, 2 runs (170 atoms): 7 to 10 s each on one shared H100.", "r²SCAN relaxation and single point, in our DFT code (170 atoms): 350 s on 16 vCPUs (AMD EPYC).", "single points in HSE06, DD-PBE0, HISS, with the search for lower states, in our DFT code, 3 runs (170 atoms): 43 to 133 s each on one H100.", "HSE06 relaxation and single point, in our DFT code, 3 runs (170 atoms): 26 to 66 s each on one H100.", "r²SCAN force constants by finite differences, in our DFT code, 4 runs (168 to 170 atoms): 309 to 1,307 s each on 8 vCPUs (AMD EPYC, Intel Xeon).", "r²SCAN relaxation and single point, in our DFT code, 4 runs (168 to 170 atoms): 229 to 659 s each on 8 vCPUs (AMD EPYC, Intel Xeon).", "the molecule O₂ in each method, in our DFT code (2 atoms): 46 s on one H200.", "r²SCAN relaxation and single point, in our DFT code (168 atoms): 15 s on one H200.", "single points in HSE06, DD-PBE0, HISS, with the search for lower states, in our DFT code (168 atoms): 51 s on one H200.", "HSE06 relaxation and single point, in our DFT code (168 atoms): 26 s on one H200.", "single points in r²SCAN, HSE06, DD-PBE0, HISS, with the search for lower states, in our DFT code (168 atoms): 134 s on one H200.", "single points in HSE06, with the search for lower states, in our DFT code (168 atoms): 38 s on one H200."]}